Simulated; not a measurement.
{"formula": "AsOCl", "space_group": "C2", "property": "effective masses", "method": {"name": "r²SCAN+rVV10 without spin–orbit coupling or phonons, as the bare bands' conductivity masses, averaged over each edge's carriers at 300 K", "program": "The DFT code and BoltzTraP2 26.3.1", "known_error": "In our tests against HSE06 with spin–orbit coupling, r²SCAN's mean masses were 8% off for the electrons of 12 semiconductors and 13% off for the holes of nine, which were mostly too light."}, "notes": ["A carrier's mass is the harmonic mean over directions.", "The distance to the next band is the least at one k-point, among the states within 0.1 eV of the edge.", "Coordinates of k are in the reciprocal axes of the conventional cell.", "The remaining notes are on the crystal's structure and ground state.", "The gap in r²SCAN+rVV10 is typically 20 to 30% too narrow, by our tests."], "values": {"electron_mass_mₑ": 0.97, "electron_masses_by_direction_mₑ": {"at 6° from [10−1]": 0.45, "along b": 1.7, "at 25° from [101]": 3.8}, "electron_density_of_states_mass_mₑ": 1.9, "effective_density_of_conduction_states_at_300_K_per_cm3": 6.4e+19, "conduction_bottom_at": "zone-boundary point k = (1, 0, −0.5)", "distance_to_the_next_conduction_band_eV": 0.85, "hole_mass_mₑ": 1.4, "hole_masses_by_direction_mₑ": {"along b": 0.97, "at 14° from a": 1.1, "at 14° from the normal to the ab plane": 5.0}, "hole_density_of_states_mass_mₑ": 1.6, "effective_density_of_valence_states_at_300_K_per_cm3": 5e+19, "valence_top_at": "zone-boundary point k = (1, 0, −0.5)", "distance_to_the_next_valence_band_eV": 0.64}, "structure": {"cell": {"a": 10.15, "b": 4.467, "c": 5.886, "beta": 105.63}, "sites": [["As", "4c", 0.2011, 0, 0.3044], ["O", "4c", 0.231, 0.3796, 0.3951], ["Cl", "4c", 0.108, 0.4411, 0.814]], "relaxed_in": "r²SCAN+rVV10", "starting_structure": "a calculated one from the Alexandria database"}, "ground_state": {"method": "r²SCAN+rVV10", "program": "dft", "energy_above_hull_meV_per_atom": 0, "magnetic_order": "none"}, "notes_on_the_results": {"notes": ["The remaining notes are on the crystal's structure and ground state.", "The crystal's relaxation began in space group P1 with 6 atoms in the primitive cell, and ended within 0.03 Å of the higher symmetry of space group C2."]}, "run_times": {"this_property": ["r²SCAN+rVV10 single point with band energies, 5 runs (6 atoms, 72 k-points): from 6 s (bands at 265 k-points) to 13 s (bands at 282 k-points) on 16 vCPUs (Intel Xeon), summing to 51 s.", "r²SCAN+rVV10 single point with band energies (6 atoms, 72 k-points, bands at 1 k-point): 7 s on 4 vCPUs (Intel Xeon).", "BoltzTraP2, band interpolation and Boltzmann transport (6 atoms, 2 bands, 737 irreducible k-points): 10 s on 4 vCPUs (AMD EPYC).", "Together these used 15 vCPU-minutes."]}}